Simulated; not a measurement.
{"formula": "CeYb3S6", "space_group": "P2_1/m", "property": "a calculation that gave no result", "of": {"calculation": "the phonons' Boltzmann equation", "settings": {"functional": "r2SCAN", "temperature": 300, "grain": 100}}, "method": {"name": "the phonons' Boltzmann equation, for the crystal as relaxed in r²SCAN+rVV10", "program": "dft"}, "notes": ["The remaining notes are on the crystal's structure and ground state.", "r²SCAN leaves the 4f electron of trivalent Ce at the Fermi level, which can make an insulator a metal. A partly filled 4f shell has several states in r²SCAN, and a calculation can end in one that is up to 0.1 eV per atom above the lowest. r²SCAN binds trivalent Yb too weakly, by about 0.6 eV for each Yb atom beyond its usual error, and divalent YbCl₂ by 0.4, in our tests against measurement. It also puts Yb's filled 4f levels too high, which narrows the gap of a compound of divalent Yb or closes it.", "r²SCAN+rVV10 can give a metal moments that are too large, or that the real one lacks, and can choose the wrong order."], "caution": "The crystal's structure or ground state is in some doubt; see the notes after the results.", "structure": {"cell": {"a": 11.171, "b": 3.939, "c": 10.859, "beta": 108.98}, "sites": [["Ce", "2e", 0.1972, 0.25, 0.051], ["Yb", "2e", 0, 0.25, 0.6773], ["Yb", "2e", 0.3355, 0.25, 0.443], ["Yb", "2e", 0.5866, 0.25, 0.1622], ["S", "2e", 0.1134, 0.25, 0.4795], ["S", "2e", 0.2495, 0.25, 0.8107], ["S", "2e", 0.5571, 0.25, 0.3932], ["S", "2e", 0.5975, 0.25, 0.9185], ["S", "2e", 0.7756, 0.25, 0.7416], ["S", "2e", 0.9605, 0.25, 0.111]], "relaxed_in": "r²SCAN+rVV10", "starting_structure": "a calculated one from the Materials Project"}, "ground_state": {"method": "r²SCAN+rVV10", "program": "dft", "energy_above_hull_meV_per_atom": 24, "magnetic_order": "ferrimagnetic", "kind_of_order_is_decided_in_this_method": false}, "notes_on_the_results": {"notes": ["The conductivity isn't settled, since in 1 of the first 2 pairs of displaced supercells the electrons settled with other magnetic moments than the crystal's at rest. The supercells have other k-points and another smearing than the ground state, which can change a metal's moments too.", "The remaining notes are on the crystal's structure and ground state.", "The crystal's relaxation moved far from the starting structure.", "The magnetic order is undecided, since the runs disagree on how the lowest states rank.", "With an open 4f shell on Yb, the crystal may really have a gap: in our tests r²SCAN left none in NaYbS₂, to which HSE06 gave 2.2 eV."]}, "run_times": {"this_calculation": ["Drawing of randomly displaced supercells: 2 s on 4 vCPUs (AMD EPYC).", "r²SCAN+rVV10 single point, with its SCF unconverged, 2 runs (100 atoms, 18 k-points, spin-polarised): 5.2 to 6.3 h each on 16 vCPUs.", "r²SCAN+rVV10 single point, out of memory (100 atoms, 18 k-points, spin-polarised): 3 s on 32 vCPUs (Intel Xeon).", "r²SCAN+rVV10 single point, 3 runs (18 k-points, spin-polarised): from 2.4 min (60 atoms) to 34 min (100 atoms) on 16 vCPUs, summing to 41 min.", "Together these used 196 vCPU-hours."]}}